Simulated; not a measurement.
{"formula": "EuAlB3O7", "space_group": "Cmme", "property": "electric field gradients and quadrupole couplings", "method": {"name": "r²SCAN", "program": "dft", "known_error": "In our tests on 74 crystals, none a known magnet or with a U, 83 quadrupole couplings lay typically 10% from the measured ones, but small ones can be far off, and in four salts with nearly degenerate d orbitals Fe's Mössbauer splittings were mostly 1.6 to 3 times too large."}, "notes": ["The gradients are for atoms at rest. Vzz is the tensor's principal value of largest size. A coupling is the size of eQVzz/h, for the isotope's tabulated quadrupole moment Q (Stone, IAEA, INDC(NDS)-0833, 2021). A site's number counts its element's sites in the structure's order.", "Spin–orbit coupling is left out, which can move the gradients at and beside Eu. In our tests it moved some heavy elements' by next to nothing, and Bi's in Bi₂Se₃ by over half.", "We haven't compared a gradient at Eu with measurement, so the known error doesn't cover it.", "The gradients are those of the magnetic state, whose order, uneven filling of the orbitals or slight distortion can give a site a gradient or an asymmetry that the structure's symmetry forbids. Where it makes a site's atoms differ, the largest is given. An NQR line leaves out the hyperfine field of that order, which would split it.", "The remaining notes are on the crystal's structure and ground state.", "r²SCAN can make the volume of a compound of divalent Eu 5% too small.", "r²SCAN puts europium's filled 4f states too high, so the real gap may be much wider than r²SCAN's.", "r²SCAN can choose the wrong magnetic order, or give one to a crystal that really has none."], "caution": "Some of these results are doubtful; see the notes after them.", "structure": {"cell": {"a": 8.096, "b": 11.855, "c": 4.409}, "sites": [["Eu", "4e", 0.25, 0.25, 0], ["Al", "4c", 0, 0, 0], ["B", "4b", 0.25, 0, 0.5], ["B", "8m", 0, 0.1353, 0.463], ["O", "4g", 0, 0.25, 0.3461], ["O", "8m", 0, 0.1282, 0.7781], ["O", "16o", 0.1448, 0.0719, 0.3041]], "relaxed_in": "r²SCAN", "starting_structure": "a guess, made by putting other elements into another crystal's structure, and relaxing or resizing it with learned potentials"}, "values": {"sites": {"Eu": {"Vzz_1e21_V_per_m2": 21.2, "asymmetry": 0.54, "isotope": "151Eu", "quadrupole_coupling_size_MHz": 462, "highest_NQR_line_MHz": 132}, "Al": {"Vzz_1e21_V_per_m2": -4.13, "asymmetry": 0.44, "Vzz_axis": "towards a neighbouring O", "isotope": "27Al", "quadrupole_coupling_size_MHz": 14.6, "highest_NQR_line_MHz": 4.24}, "B1": {"Vzz_1e21_V_per_m2": -0.165, "asymmetry": 0.64, "isotope": "11B", "quadrupole_coupling_size_MHz": 0.162, "highest_NQR_line_MHz": 0.086}, "B2": {"Vzz_1e21_V_per_m2": -0.92, "asymmetry": 0.67, "isotope": "11B", "quadrupole_coupling_size_MHz": 0.904, "highest_NQR_line_MHz": 0.485}, "O1": {"Vzz_1e21_V_per_m2": 10.6, "asymmetry": 0.03, "isotope": "17O", "quadrupole_coupling_size_MHz": 6.57, "highest_NQR_line_MHz": 1.97}, "O2": {"Vzz_1e21_V_per_m2": 7.4, "asymmetry": 0.03, "isotope": "17O", "quadrupole_coupling_size_MHz": 4.58, "highest_NQR_line_MHz": 1.37}, "O3": {"Vzz_1e21_V_per_m2": -7.86, "asymmetry": 0.88, "isotope": "17O", "quadrupole_coupling_size_MHz": 4.87, "highest_NQR_line_MHz": 1.31}}}, "ground_state": {"method": "r²SCAN", "program": "dft", "energy_above_hull_meV_per_atom": 0, "magnetic_order": "ferromagnetic", "kind_of_order_is_decided_in_this_method": false}, "notes_on_the_results": {"notes": ["By Löwdin's projections, Al's p orbital along the axis of Vzz holds 0.44 electrons, and the two across it 0.39 each on average. These counts move charge from anions to cations, so they compare only between sites with like neighbours, and to about 0.03 electron. In our tests an imbalance of under 0.2 electron followed the gradient poorly.", "Where the asymmetry is near 1, Vzz's sign and axis say little.", "The remaining notes are on the crystal's structure and ground state.", "The magnetic order is undecided, since the lowest states are too close to rank with confidence.", "The gap depends on the order: in r²SCAN and on the same k-points, another state, with opposed spins and no net moment, has a gap that is 0.10 eV wider."]}, "run_times": {"this_property": ["r²SCAN single point with electric field gradients (24 atoms, 320 k-points, spin-polarised): 43 s on 16 vCPUs (Intel Xeon).", "r²SCAN single point (24 atoms, 320 k-points, spin-polarised): 61 s on 16 vCPUs (Intel Xeon).", "Together these used 28 vCPU-minutes."]}}